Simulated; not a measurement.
{"film": "amorphous InGaZnO₄ (cooled at 3 K/ps)", "defect": "none", "method": "Plane-wave PAW DFT in VASP 6.6.1, with the potentials In_d, Ga_d_GW, Zn, O and H, at 450 eV, in a periodic amorphous cell of about 72 metal atoms, made self-consistent at the one k-point (¼, ¼, ¼). Each run begins with a rough one in PBEsol, which in a charged cell gives a BRMIX warning, as it starts from neutral atoms. Every run is a single point at a structure that r²SCAN relaxed in our DFT code, in a cell that a learned potential had quenched. r²SCAN and LAK are meta-GGAs, and HSE06 is a screened hybrid. A shift is a core electron's binding energy, as XPS sees it, less its element's mean in the perfect cell. An initial-state shift has no hole, and is that of the depth of r²SCAN's 1s level, for the metals too. A shift with the hole comes from the cost in total energy of taking an electron from one atom's O 1s, In 3d, Ga 2p or Zn 2p shell and out of the cell, while the valence electrons relax, without spin, and the atoms and the other core electrons are held. That cost less the 1s level's depth is set against its mean over eight O, or two atoms of that metal, drawn at random from the perfect cell, and the difference is added to the initial-state shift. So a cell's drawn atoms of one element have the same mean shift in every method, and the methods' agreement on the metals is partly by construction. The crystals were relaxed in r²SCAN in VASP, and then run likewise. In, Ga and Zn count as bonded to O within 2.65, 2.35 and 2.5 Å, and to H within 2.45, 2.2 and 2.25, and H to O within 1.3.", "film's_making": "The film is modelled by 8 cubic, periodic and stoichiometric cells of 168 atoms, with no surface and no hydrogen of their own. A learned potential cooled each from a melt, at 3 K/ps from 1,900 to 700 K, at no pressure. r²SCAN relaxed the cells to zero pressure, though a cube keeps a shear stress of about 1 GPa, and aged them: it put a vacancy (neutral, and +2) or a proton at each O, or a hydride beside each metal atom, relaxed, undid that and relaxed again, and kept any form that was over 0.04 eV lower with no O–O or metal–metal bond. A wider search can still find lower ones. A sputtered or ALD film isn't made so, and its structure may differ.", "known_errors": "An initial-state shift can have the wrong sign beside a defect: in our first 450 or so defects, r²SCAN's hole added 0.4 to 1.0 eV at a hydroxyl, and took 0.3 to 1.0 eV from a metal with trapped electrons, 0.2 ± 0.1 from a hydride's metal and 0.1 ± 0.2 from an O beside a vacancy. Beside a charged defect that was alone, with no free carriers, the shifts would be roughly 0.2 eV higher for each positive charge and lower for each negative one, which can be 100% of them, and that isn't added. The few drawn atoms leave the zero of the shifts with a hole unsure by about 0.04 eV, or 8% of a shift of 0.5 eV. In five defects' cells, a cutoff of 600 eV or four k-points moved r²SCAN's shifts by at most 0.01 eV, or 2% of their mean size. Between gases, such shifts were within about 5% of those of PySCF with all electrons, though each metal had only two or three gases. No larger cell was tried, and no second code has repeated a film.", "lab_check": "Against hydroxyls' measured O 1s shifts in eight crystalline hydroxides and oxyhydroxides, r²SCAN's were 14% (0.16 eV) off on average, mostly too small, which passes our bar of 25%. LAK's and HSE06's were 12% off. In amorphous InGaZnO₄, ZnGa₂O₄ and ZnAl₂O₄, seven separations of O 1s from a metal's line, less the same in that metal's own oxide, were 92% (0.23 eV) off in r²SCAN, which misses that bar, though the sources themselves scatter by 0.1 to 0.3 eV. The shifts of metal–metal bonds in GaSe and InSe had the right sign and were 33% too small, but are too few for a test. No shift at a vacancy or a hydride was checked.", "series": "XPS shifts: perfect cells of amorphous InGaZnO₄ (cooled at 3 K/ps)", "cell": {"name": "cell 7", "atoms": "In24 Ga24 Zn24 O96", "side_Å": 12.9, "film's_density_g/cm³": 5.88}, "atoms": [{"line": "In 3d of atom 8", "neighbours": "O at 2.08, 2.09, 2.15, 2.17, 2.18 and 2.41 Å; nearest metal Zn at 2.99 Å", "initial-state_shift_in_r²SCAN_eV": -0.4, "shift_with_the_hole_eV": {"r²SCAN": -0.39, "LAK": -0.37, "HSE06": -0.38}}, {"line": "In 3d of atom 13", "neighbours": "O at 2.10, 2.11, 2.15, 2.18, 2.19 and 2.26 Å; nearest metal Ga at 2.98 Å", "initial-state_shift_in_r²SCAN_eV": -0.62, "shift_with_the_hole_eV": {"r²SCAN": -0.62, "LAK": -0.64, "HSE06": -0.63}}, {"line": "Ga 2p of atom 25", "neighbours": "O at 1.83, 1.83, 1.83 and 1.92 Å; nearest metal In at 2.93 Å", "initial-state_shift_in_r²SCAN_eV": 0.35, "shift_with_the_hole_eV": {"r²SCAN": 0.34, "LAK": 0.34, "HSE06": 0.36}}, {"line": "Ga 2p of atom 45", "neighbours": "O at 1.83, 1.84, 1.85 and 1.86 Å; nearest metal Zn at 2.90 Å", "initial-state_shift_in_r²SCAN_eV": -0.33, "shift_with_the_hole_eV": {"r²SCAN": -0.32, "LAK": -0.32, "HSE06": -0.34}}, {"line": "Zn 2p of atom 61", "neighbours": "O at 1.85, 1.94, 2.06 and 2.08 Å; nearest metal In at 2.98 Å", "initial-state_shift_in_r²SCAN_eV": 0.43, "shift_with_the_hole_eV": {"r²SCAN": 0.34, "LAK": 0.32, "HSE06": 0.34}}, {"line": "Zn 2p of atom 63", "neighbours": "O at 1.98, 2.02, 2.04, 2.06 and 2.25 Å; nearest metal Ga at 2.95 Å", "initial-state_shift_in_r²SCAN_eV": -0.1, "shift_with_the_hole_eV": {"r²SCAN": -0.01, "LAK": 0.01, "HSE06": -0.02}}, {"line": "O 1s of atom 77", "neighbours_(and_how_many_O_each_metal_has)": "Ga at 1.81 Å (4 O), In at 2.05 Å (5 O), In at 2.13 Å (6 O)", "initial-state_shift_in_r²SCAN_eV": -0.09, "shift_with_the_hole_eV": {"r²SCAN": 0.0, "LAK": 0.02, "HSE06": 0.02}}, {"line": "O 1s of atom 101", "neighbours_(and_how_many_O_each_metal_has)": "Ga at 1.83 Å (5 O), In at 2.10 Å (6 O), In at 2.15 Å (5 O)", "initial-state_shift_in_r²SCAN_eV": -0.61, "shift_with_the_hole_eV": {"r²SCAN": -0.66, "LAK": -0.66, "HSE06": -0.67}}, {"line": "O 1s of atom 108", "neighbours_(and_how_many_O_each_metal_has)": "Zn at 1.96 Å (4 O), Zn at 2.02 Å (4 O), Zn at 2.09 Å (4 O), In at 2.20 Å (6 O)", "initial-state_shift_in_r²SCAN_eV": 0.17, "shift_with_the_hole_eV": {"r²SCAN": -0.1, "LAK": -0.11, "HSE06": -0.12}}, {"line": "O 1s of atom 111", "neighbours_(and_how_many_O_each_metal_has)": "Ga at 1.89 Å (5 O), Zn at 2.05 Å (4 O), Zn at 2.10 Å (5 O), In at 2.19 Å (4 O)", "initial-state_shift_in_r²SCAN_eV": 0.16, "shift_with_the_hole_eV": {"r²SCAN": -0.04, "LAK": -0.05, "HSE06": -0.04}}, {"line": "O 1s of atom 128", "neighbours_(and_how_many_O_each_metal_has)": "Ga at 1.87 Å (4 O), Zn at 1.97 Å (4 O), Zn at 2.00 Å (4 O), In at 2.20 Å (6 O)", "initial-state_shift_in_r²SCAN_eV": 0.3, "shift_with_the_hole_eV": {"r²SCAN": 0.32, "LAK": 0.31, "HSE06": 0.32}}, {"line": "O 1s of atom 143", "neighbours_(and_how_many_O_each_metal_has)": "Ga at 1.84 Å (4 O), Ga at 1.88 Å (4 O), In at 2.09 Å (6 O)", "initial-state_shift_in_r²SCAN_eV": 0.05, "shift_with_the_hole_eV": {"r²SCAN": 0.22, "LAK": 0.23, "HSE06": 0.23}}, {"line": "O 1s of atom 164", "neighbours_(and_how_many_O_each_metal_has)": "Ga at 1.85 Å (4 O), Ga at 2.04 Å (5 O), Ga at 2.19 Å (5 O), In at 2.19 Å (7 O)", "initial-state_shift_in_r²SCAN_eV": -0.24, "shift_with_the_hole_eV": {"r²SCAN": -0.21, "LAK": -0.22, "HSE06": -0.22}}, {"line": "O 1s of atom 166", "neighbours_(and_how_many_O_each_metal_has)": "Ga at 1.82 Å (4 O), Ga at 1.83 Å (4 O), Zn at 2.00 Å (4 O)", "initial-state_shift_in_r²SCAN_eV": 0.32, "shift_with_the_hole_eV": {"r²SCAN": 0.51, "LAK": 0.53, "HSE06": 0.52}}], "initial-state_shifts_of_all_its_atoms_in_r²SCAN_eV": {"In": {"atoms": 24, "standard_deviation": 0.3, "least": -0.62, "most": 0.59, "mean_by_neighbours,_where_three_or_more_have_them": {"the 9 with 5 O": 0.15, "the 13 with 6 O": -0.11}}, "Ga": {"atoms": 24, "standard_deviation": 0.3, "least": -0.51, "most": 0.65, "mean_by_neighbours,_where_three_or_more_have_them": {"the 17 with 4 O": 0.01, "the 7 with 5 O": -0.03}}, "Zn": {"atoms": 24, "standard_deviation": 0.26, "least": -0.63, "most": 0.46, "mean_by_neighbours,_where_three_or_more_have_them": {"the 21 with 4 O": 0.04, "the 3 with 5 O": -0.25}}, "O": {"atoms": 96, "standard_deviation": 0.35, "least": -1.1, "most": 0.86, "mean_by_neighbours,_where_three_or_more_have_them": {"the 5 with Ga2Zn": 0.19, "the 7 with GaZn2": -0.34, "the 12 with In2Ga": -0.29, "the 5 with In2GaZn": 0.02, "the 5 with In2Zn2": 0.13, "the 5 with In3Ga": 0.26, "the 6 with In3Zn": -0.02, "the 8 with InGa2": 0.18, "the 6 with InGa2Zn": 0.17, "the 9 with InGaZn": -0.19, "the 8 with InGaZn2": 0.25, "the 5 with InZn3": -0.05}}}, "mean_binding_energy_of_O_1s_less_a_metal_line's,_less_the_same_in_its_crystalline_oxide_eV": {"In 3d, against In₂O₃": {"r²SCAN": 0.12, "LAK": 0.13, "HSE06": 0.12}, "Ga 2p, against β-Ga₂O₃": {"r²SCAN": -0.17, "LAK": -0.13, "HSE06": -0.18}, "Zn 2p, against ZnO": {"r²SCAN": -0.23, "LAK": -0.24, "HSE06": -0.2}}, "mean_seconds_for_one_hole_on_16_vCPUs,_with_the_last_two_starting_from_r²SCAN's_orbitals": {"the start in PBEsol": 265, "r²SCAN": 497, "LAK": 548, "HSE06": 2977}, "run_times": ["r²SCAN ground state, with core levels and field gradients, in VASP (168 atoms): 1,044 s on 16 vCPUs (Intel Xeon).", "single points with a core hole in r²SCAN, then LAK, then HSE06, in VASP, 14 runs (168 atoms): 3,237 to 5,112 s each on 16 vCPUs (AMD EPYC, Intel Xeon).", "LAK ground state, with core levels and field gradients, in VASP (168 atoms): 1,050 s on 16 vCPUs (Intel Xeon).", "HSE06 ground state, with core levels and field gradients, in VASP (168 atoms): 3,461 s on 16 vCPUs (AMD EPYC)."]}